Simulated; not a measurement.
{"formula": "Rb2CeMnO4", "space_group": "P2/m", "property": "magnetocrystalline anisotropy and orbital moments", "method": {"name": "r²SCAN with spin–orbit coupling, in the projected form, by second variation", "program": "dft", "known_error": "On insulators with first-row d³ or high-spin d⁵ ions in our tests, it missed the measured anisotropy by up to 0.35 meV per magnetic atom. On eight of those in the DFT code, second variation missed by up to 0.13 meV, which was half of that crystal's measured value, and gave the wrong sign for one with a tiny anisotropy. r²SCAN has no unique form for spins that can tilt. On 60 random magnets with small cells, in the DFT code but with older PAW data and coarser k-meshes, the spin–orbit part in its multicollinear form, which we trust less, differed from the projected form's by a median of 21%, and had the other sign for 6. In the projected form, second variation came within 10% of self-consistent runs for 56 of the 58 of those that had both."}, "notes": ["The anisotropy is for 0 K, and includes the dipolar energy. We haven't tested the orbital moments against measurements.", "An element's sites are numbered as they come in the structure.", "The remaining notes are on the crystal's structure and ground state.", "In our tests on oxides of divalent Mn or Ni, the gap in r²SCAN with a U was mostly too narrow, by up to 1.8 eV.", "r²SCAN+U can choose the wrong magnetic order, or give one to a crystal that really has none."], "caution": "Some of these results are doubtful; see the notes after them.", "values": {"anisotropy_constant_MJ_per_m3": 0.029, "anisotropy_energy_meV_per_magnetic_atom": 0.024, "easy_axis": "[1 0 −0.21]", "hard_axis": "[0.58 0 1]", "direction_is_clear_of_the_known_error": false, "orbital_moments_μB": {"spins along [1 0 −0.21]": {"Mn": 0.001}, "spins along b": {"Mn": 0.002}}}, "structure": {"cell": {"a": 5.789, "b": 3.55, "c": 6.755, "beta": 106.96}, "sites": [["Rb", "1a", 0, 0, 0], ["Rb", "1e", 0.5, 0.5, 0], ["Ce", "1f", 0, 0.5, 0.5], ["Mn", "1g", 0.5, 0, 0.5], ["O", "2m", 0.2257, 0, 0.6789], ["O", "2n", 0.2653, 0.5, 0.3242]], "relaxed_in": "r²SCAN+U (U = 1 eV on Ce and 1.7 eV on Mn)", "starting_structure": "a calculated one from the Alexandria database"}, "ground_state": {"method": "r²SCAN+U", "program": "dft", "energy_above_hull_meV_per_atom": 57, "magnetic_order": "antiferromagnetic"}, "notes_on_the_results": {"notes": ["In the calculated order, spins are parallel out to 3.55 Å, and opposed in all of the Mn–Mn pairs at 5.79 Å and in all at 6.76 Å. The real crystal's pattern can be another.", "Spin–orbit coupling is added to the collinear state by second variation. In r²SCAN the spin moments within atomic spheres are Mn ±4.26, O1 ±0.03, O2 ±0.06 μB. This calculation leaves out the U, so its moments and gap differ from the ground state's. Without spin–orbit coupling, and on a rough k-mesh, the gap is about 1.1 eV.", "The easiest direction comes out as [1 0 −0.21]. Spins along b cost 0.0237 meV per magnetic atom more, and along [0.58 0 1], the hardest, 0.1778. The barrier between the first two is K = 0.0286 MJ/m³, to within about 0.0006 from the k-points and their smearing. K is less than semilocal functionals usually miss by in an insulator, so which direction is easier isn't settled.", "In meV per magnetic atom, the energy along b less that along [1 0 −0.21] is made of +0.139 from spin–orbit coupling in second variation and −0.115 from the dipolar fields between the atoms (without a sample's shape). Half the change in each element's spin–orbit energy is Rb +0.001, Ce +0.075, Mn +0.069, O −0.004. That splits what two elements cause together equally between them, and would add up to the first part if second order were exact.", "Orbital moments are means over a site's atoms, projected on orthogonalised (Löwdin) atomic orbitals, in second variation, and positive where parallel to the atom's spin.", "The dipolar part is summed over the spin density of the run without spin–orbit coupling. It leaves out each atom's field on itself, taking an atom to be all the points that lie nearest to it. With touching spheres as the atoms, it would be −0.117 meV per magnetic atom, in place of −0.115.", "In its projected form, r²SCAN sees the spin density only along the direction that is being tested, so a tilt of the spins away from that direction has no exchange field.", "The finest k-mesh has 288 points, with a smearing of 0.05 eV. The directions are compared by their free energies at that smearing. The PAW data and the cutoff, of 594 eV, are the defaults of the DFT code."]}, "run_times": {"this_property": ["r²SCAN single point (16 atoms, 36 k-points, spin-polarised): 17 s on 4 vCPUs (Intel Xeon).", "NumPy and SciPy, dipolar sum over the spin density: 10 s on 4 vCPUs (Intel Xeon).", "r²SCAN single point with force-theorem magnetic anisotropy, continued from the converged state (16 atoms, 36 k-points, 288-point k-mesh for the non-self-consistent bands, spin-polarised): 2.1 min on 4 vCPUs (Intel Xeon).", "Together these used 10 vCPU-minutes."]}}